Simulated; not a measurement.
{"formula": "CaPd2Ge2", "space_group": "I4/mmm", "property": "Bader charges", "method": {"name": "r²SCAN, with Bader's analysis of the density", "program": "our DFT code", "known_error": "In our tests on over 100 crystals, our DFT code's and VASP's mean charges of an element differed by 0.01 e in the median, and by about 0.3 e at most, in perchlorates, where our DFT code's match a calculation with all the electrons."}, "notes": ["A Bader charge is not an oxidation state: in a salt it's usually smaller, and in an alloy it also counts how the atoms share the space.", "Our own script averages the atoms' charges, and gives any maximum of the density on a bond between two like atoms of a non-metal or metalloid to those atoms.", "Electrons between the atoms, as in an electride, count as an atom's unless the density has a maximum there."], "caution": "The crystal's structure or ground state is in some doubt; see the notes after the results.", "values": {"mean_charges_e": {"Ca": 1.45, "Pd": -0.6, "Ge": -0.13}, "mean_basin_volumes_Å3": {"Ca": 13.9, "Pd": 20.5, "Ge": 19.4}}, "structure": {"cell": {"a": 4.309, "c": 10.102}, "sites": [["Ca", "2a", 0, 0, 0], ["Pd", "4d", 0, 0.5, 0.25], ["Ge", "4e", 0, 0, 0.3762]], "relaxed_in": "r²SCAN", "starting_structure": "a calculated one from the Materials Project"}, "ground_state": {"method": "r²SCAN", "program": "our DFT code", "energy_above_hull_meV_per_atom": 0, "magnetic_order": "none"}, "notes_on_the_results": {"notes": ["The remaining notes are on the crystal's structure and ground state.", "Learned potentials relaxed some other structures of this formula and put them higher, and DFT didn't calculate them, so one may still be lower."]}, "run_times": {"this_property": ["Our DFT code, r²SCAN single point with Bader charges (5 atoms, 972 k-points): 15 s on 4 vCPUs (Intel Xeon)."]}}